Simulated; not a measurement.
{"formula": "LiMgN", "space_group": "Pnma", "property": "relaxed structure and formation energy", "method": {"name": "r²SCAN", "program": "dft", "known_error": "On compounds other than oxides and halides in our tests, it missed measured formation enthalpies by 0.06 eV per atom and volumes by 1.6% on average. Its competing phases and elements may have used any of our builds. Put on one zero, their energies agreed within 0.13 meV per atom in nine of ten, but about one magnetic run in fifty ended in another state."}, "notes": ["A learned potential took the relaxation's first steps, and DFT finished it. No distortion of lower symmetry was looked for, except any that an order of spins or orbitals brings, so the crystal may be unstable against one.", "The hull is built from a list of measured and predicted phases of these elements, in the same method. Most of those were relaxed by a learned potential and then loosely by DFT, which in a few left the potential's cell as it was.", "The formation energy is relative to bcc Li, hcp Mg and N₂ molecules.", "The gap in r²SCAN is typically 20 to 30% too narrow, by our tests."], "values": {"formation_energy_eV_per_atom": -0.777, "energy_above_hull_meV_per_atom": 0, "cohesive_energy_eV_per_atom": 3.47, "band_gap_eV": 2.96, "gap_is_direct": true, "least_direct_gap_eV": 2.96, "density_g_per_cm3": 2.43, "volume_Å3_per_atom": 10.31, "magnetic_order": "none", "dimensions_of_bonding": 3, "is_polar": false, "nearest_neighbours_Å": {"Mg–N": 2.09, "Li–N": 2.12}, "neighbours": {"Li": "4 N (2 at 2.12, 1 at 2.14 and 1 at 2.39 Å) and 2 Li at 2.24 Å [LiN₄ tetrahedron, uneven bonds, angles 104 to 117°]", "Mg": "4 N (1 at 2.09, 2 at 2.15 and 1 at 2.16 Å) [MgN₄ tetrahedron, angles 102 to 114°]", "N": "4 Mg (1 at 2.09, 2 at 2.15 and 1 at 2.16 Å) and 4 Li (2 at 2.12, 1 at 2.14 and 1 at 2.39 Å) [NMg₄Li₄ cube]"}, "shortest_distances_of_other_pairs_Å": {"Li–Mg": 2.48, "Mg–Mg": 2.7}, "lowest_mixture_of_other_formulas": [{"formula": "Li28Mg22N25", "space_group": "R3m", "share_of_atoms": 0.806, "formation_energy_eV_per_atom": -0.701, "structure_is_from": "the Materials Project"}, {"formula": "Mg3N2", "space_group": "Ia-3", "share_of_atoms": 0.161, "formation_energy_eV_per_atom": -0.922, "structure_is_from": "the Materials Project"}, {"formula": "Li", "share_of_atoms": 0.032}], "energy_above_that_mixture_meV_per_atom": -63}, "measured": ["Measured on LiMgN (alloy, Fm-3m): band gap 3.3 eV.", "Measured on LiMgN (alloy, Fm-3m): band gap 3.2 eV (photoacoustic spectroscopy).", "Measured on LiMgN (antifluorite type): density 2.41 g/cm³."], "structure": {"cell": {"a": 7.13, "b": 3.482, "c": 4.983}, "sites": [["Li", "4c", 0.0968, 0.25, 0.0271], ["Mg", "4c", 0.1437, 0.25, 0.5198], ["N", "4c", 0.3796, 0.25, 0.7691]], "relaxed_in": "r²SCAN", "before_relaxation": {"source": "a calculated one from the Materials Project", "space_group": "Pnma", "cell": {"a": 7.119, "b": 3.482, "c": 4.983}, "sites": [["Li", "4c", 0.0966, 0.25, 0.0266], ["Mg", "4c", 0.1439, 0.25, 0.5186], ["N", "4c", 0.3798, 0.25, 0.7686]]}}, "notes_on_the_results": {"notes": ["Through its 4 N, Li shares edges with 2 Li and 4 Mg, and corners with 8 Li (Li–N–Li 110 to 169°) and 8 Mg. Through its 4 N, Mg shares edges with 4 Li and 2 Mg, and corners with 8 Li and 8 Mg (Mg–N–Mg 106 to 173°).", "Another structure of this formula, one from the Materials Project in space group F-43m, lies 3 meV per atom below the crystal, which counts as a tie, and its volume is about 2% smaller.", "The relaxed crystal is itself among the listed phases, one from the Materials Project, and the Materials Project or the COD lists a sample in its space group.", "No moments survive from a start with parallel spins.", "The band gap is direct, at Γ."]}, "run_times": {"relaxation_and_ground_state": ["r²SCAN single point, 2 runs (12 atoms): 6 s (80 k-points, spin-polarised) and 14 s (320 k-points) on 4 vCPUs (Intel Xeon).", "r²SCAN relaxation (12 atoms, 80 k-points, 6 steps): 5 s on 4 vCPUs (Intel Xeon 6975P-C).", "r²SCAN single point with band energies, 2 runs (12 atoms, 80 k-points): 4 s (bands at 4 k-points) and 12 s (bands at 114 k-points) on 4 vCPUs (Intel Xeon).", "Together these used 2.7 vCPU-minutes."]}}